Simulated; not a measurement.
{"formula": "Sc5CoNi4", "space_group": "P4/mmm", "property": "relaxed structure and formation energy", "method": {"name": "r²SCAN", "program": "dft", "known_error": "On magnetic metals in our tests, it missed measured formation enthalpies by 0.08 eV per atom and volumes by 2% on average. Its competing phases and elements may have used any of our builds. Put on one zero, their energies agreed within 0.13 meV per atom in nine of ten, but about one magnetic run in fifty ended in another state."}, "notes": ["A learned potential took the relaxation's first steps, and DFT finished it. No distortion of lower symmetry was looked for, except any that an order of spins or orbitals brings, so the crystal may be unstable against one.", "The hull is built from a list of measured and predicted phases of these elements, in the same method. Most of those were relaxed by a learned potential and then loosely by DFT, which in a few left the potential's cell as it was.", "In our tests the cohesive energies of 22 transition metals missed by 0.4 eV per atom on average, and a compound carries its elements' errors in proportion.", "The states at the Fermi level are averaged over about 0.1 eV.", "A label such as Sc1 counts that element's sites, in the structure's order.", "The formation energy is relative to hcp Sc (ferromagnetic in r²SCAN, unlike the real metal; the moments lower that metal by about 40 meV per Sc atom), ferromagnetic fcc Co (lower in r²SCAN than its usual form) and ferromagnetic fcc Ni.", "Our list of phases has no other structure of this formula, so none was compared.", "r²SCAN puts the magnetic metals Cr, Fe and Co too low in energy beside many of their compounds, so one that has been made can seem unstable, most of all where that element is among its competing phases. In our tests, the formation energies of CoSb, Co₂P, Zr₂Co, HfCo₂, FeGe, FeSi and Cr₃Si lay about 0.1 to 0.2 eV per atom above measured ones, but those of Pt's alloys with Cr or Fe (CrPt₃, FePt, FePt₃ and Fe₃Pt) lay about as far below.", "r²SCAN can give a metal moments that are too large, or that the real one lacks, and can choose the wrong order."], "values": {"formation_energy_eV_per_atom": -0.435, "energy_above_hull_meV_per_atom": 5, "cohesive_energy_eV_per_atom": 4.78, "band_gap_eV": 0.0, "states_at_fermi_level_per_eV_per_atom": 0.62, "unenhanced_sommerfeld_coefficient_mJ_per_K2_per_mol_of_atoms": 1.45, "density_g_per_cm3": 5.52, "volume_Å3_per_atom": 15.59, "magnetic_order": "antiferromagnetic", "kind_of_order_is_decided_in_this_method": true, "net_moment_μB_per_formula_unit": 0.0, "dimensions_of_bonding": 3, "is_polar": false, "nearest_neighbours_Å": {"Sc–Co": 2.71, "Sc–Ni": 2.72}, "neighbours": {"Sc1": "8 Ni at 2.73 Å and 6 Sc (2 at 3.14 and 4 at 3.15 Å)", "Sc2": "8 Ni at 2.72 Å and 6 Sc (1 at 3.14 and 5 at 3.15 Å)", "Sc3": "4 Co at 2.71 Å, 4 Ni at 2.75 Å and 6 Sc (1 at 3.10 and 5 at 3.15 Å)", "Co": "8 Sc at 2.71 Å, 2 Ni at 3.15 Å and 4 Co at 3.15 Å", "Ni1": "8 Sc (4 at 2.72 and 4 at 2.73 Å) and 6 Ni (1 at 3.11, 4 at 3.15 and 1 at 3.16 Å)", "Ni2": "8 Sc (4 at 2.72 and 4 at 2.75 Å), 5 Ni (1 at 3.11 and 4 at 3.15 Å) and 1 Co at 3.15 Å"}, "lowest_mixture_of_other_formulas": [{"formula": "ScNi", "space_group": "Pm-3m", "share_of_atoms": 0.6, "formation_energy_eV_per_atom": -0.466, "structure_is_from": "the Materials Project"}, {"formula": "Sc2CoNi", "space_group": "P4/mmm", "share_of_atoms": 0.4, "formation_energy_eV_per_atom": -0.401, "structure_is_from": "Alexandria"}], "energy_above_that_mixture_meV_per_atom": 5}, "structure": {"cell": {"a": 3.153, "c": 15.677}, "sites": [["Sc", "1a", 0, 0, 0], ["Sc", "2g", 0, 0, 0.2002], ["Sc", "2g", 0, 0, 0.4012], ["Co", "1d", 0.5, 0.5, 0.5], ["Ni", "2h", 0.5, 0.5, 0.1006], ["Ni", "2h", 0.5, 0.5, 0.2991]], "relaxed_in": "r²SCAN", "before_relaxation": {"source": "a calculated one from the Alexandria database", "space_group": "P4/mmm", "cell": {"a": 3.133, "c": 16.084}, "sites": [["Sc", "1a", 0, 0, 0], ["Sc", "2g", 0, 0, 0.2014], ["Sc", "2g", 0, 0, 0.4034], ["Co", "1d", 0.5, 0.5, 0.5], ["Ni", "2h", 0.5, 0.5, 0.1008], ["Ni", "2h", 0.5, 0.5, 0.3015]]}}, "notes_on_the_results": {"notes": ["The relaxed crystal is itself among the listed phases, one from Alexandria."]}, "run_times": {"relaxation_and_ground_state": ["The learned potential PET-OMat, first guess at the structure, which DFT may not use (10 atoms): 10 s on 4 vCPUs (AMD EPYC).", "r²SCAN single point, 6 runs (10 atoms): from 13 s (50 k-points, spin-polarised) to 34 s (512 k-points, spin-polarised, light settings) on 4 vCPUs (AMD EPYC), summing to 2.5 min.", "r²SCAN single point, 10 runs (spin-polarised): from 7 s (10 atoms, 648 k-points, light settings) to 87 s (40 atoms, 128 k-points, light settings) on 16 vCPUs (AMD EPYC), summing to 5.9 min.", "r²SCAN relaxation, 4 runs (spin-polarised, 5 steps): from 22 s (10 atoms, 288 k-points) to 58 s (20 atoms, 288 k-points) on 16 vCPUs (AMD EPYC), summing to 2.3 min.", "r²SCAN single point with band energies (20 atoms, 288 k-points, bands at 120 k-points, spin-polarised): 71 s on 16 vCPUs (AMD EPYC).", "Together these used 2.7 vCPU-hours."]}}